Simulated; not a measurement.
{"formula": "URu2Si2", "space_group": "I4/mmm", "property": "the optical frequencies, with the atoms that move in each", "method": {"name": "lattice dynamics at Γ, starting from the crystal as relaxed in B3LYP", "program": "our DFT code", "run_in": "B3LYP", "as_run": ["Our DFT code calculated the vibrations at Γ from displacements in B3LYP, for the relaxed crystal, in its magnetic order. No second code here has checked a metal's vibrations in a hybrid."], "in_general": "The harmonic frequencies at the zone centre of the primitive cell are calculated in the ground state's own method and magnetic order, for a metal or an insulator. They leave out the longitudinal shift, anharmonicity and the rest of the zone, so they can't show that a crystal is stable. Against 15 or more crystals' measurements, r²SCAN's and HSE06's highest frequency was typically 2 or 3% off, more if soft. Our DFT code gives the force constants, or VASP the forces on displaced atoms, from which our own scripts take them. The scripts impose the crystal's symmetry and the acoustic sum rule, and find the modes."}, "caution": "Some of these results are doubtful; see the notes after them.", "values": {"lowest_optical_vibration_at_Γ_in_cm⁻¹": 108, "highest_vibration_at_Γ_without_the_longitudinal_shift_in_cm⁻¹": 374}, "structure": {"cell": {"a": 4.221, "c": 9.653}, "sites": [["U", "2a", 0, 0, 0], ["Ru", "4d", 0, 0.5, 0.25], ["Si", "4e", 0, 0, 0.3659]], "relaxed_in": "B3LYP", "starting_structure": "a measured one from the Crystallography Open Database"}, "notes_on_the_results": {"notes": ["Our DFT code calculated the vibrations at Γ from displacements in B3LYP, for the relaxed crystal, in its magnetic order. No second code here has checked a metal's vibrations in a hybrid.", "Optical vibrations at Γ in cm⁻¹, each with the element that has the largest share of its kinetic energy: 108 (52% U), 111 (×2, 52% U), 152 (100% Ru), 218 (×2, 79% Ru), 330 (81% Si), 352 (×2, 83% Si), 372 (100% Si), 374 (×2, 79% Si).", "Each element's frequency in cm⁻¹, if one of its atoms moved in every primitive cell, all in step, with the other atoms held, as a root mean square over sites and directions: U 82, Ru 197 and Si 336. The root mean square of all the frequencies at Γ, with the three acoustic ones as zero, is 249 cm⁻¹.", "The forces are far from proportional to the displacements, so these frequencies are rough."], "on_the_method": {"caveats": ["The forces are far from proportional to the displacements, so these frequencies are rough."]}}, "run_times": {"this_calculation": ["Our DFT code, B3LYP finite-difference Γ-point phonons with their ground state (5 atoms, 1,125 k-points, spin-polarised): 48 min on 32 vCPUs (AMD EPYC).", "Our DFT code, r²SCAN single point with band energies (5 atoms, 1,125 k-points, bands at 284 k-points, spin-polarised): 25 s on 16 vCPUs (AMD EPYC).", "Together these used 26 vCPU-hours."]}}